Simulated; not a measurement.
{"formula": "Tl2NiI2Cl2", "space_group": "Fmmm", "property": "refractive index and optical absorption", "method": {"name": "r²SCAN+U+rVV10 by independent particles, moved to HSE06's gap, without excitons, local fields, phonons or spin–orbit coupling", "program": "dft", "known_error": "We have no test on magnets, and in our tests on 54 other crystals with direct gaps over 1.2 eV, it missed the refractive index measured below the gap by 3% on average."}, "notes": ["Those differ slightly, which adds to the error of any difference between the runs, and can by itself fail a check.", "In a magnet one shift for all transitions is crude, and those within an ion's own shell, which colour many such crystals, are missing. If p, d or f levels of Tl and I form a band edge, spin–orbit coupling mixes them, which can brighten a weak or forbidden transition, though not one that parity forbids, and can shrink the spread between polarisations.", "The onsets share the error of HSE06's gap. In our tests on 44 magnetic insulators of 3d metals, HSE06 missed the measured gap, mostly an edge of absorption, by 0.7 eV on average, and was usually too wide.", "The remaining notes are on the crystal's structure and ground state.", "In our tests on five chlorides and bromides, the gap in r²SCAN with a U was up to 1.5 eV too narrow.", "With spin–orbit coupling a gap in r²SCAN+U+rVV10 is usually too narrow, so it needn't be nearer the real one than the gap without.", "r²SCAN+U+rVV10 can choose the wrong magnetic order, or give one to a crystal that really has none."], "caution": "Some of these results are doubtful; see the notes after them.", "values": {"refractive_index_at_long_wavelengths": 2.18, "electronic_permittivity": 4.76, "refractive_index_at_589_nm": 2.35, "refractive_index_at_589_nm_by_polarisation": {"along a": 2.32, "along b": 2.41, "along c": 2.32}, "birefringence_at_long_wavelengths": 0.123, "birefringence_at_589_nm": 0.092, "abbe_number": null, "onset_of_direct_absorption_at_1_per_μm_eV": 2.09, "onset_above_band_gap_eV": 0.42, "onset_of_direct_absorption_at_10_per_μm_eV": 3.17, "direct_absorption_at_589_nm_per_μm": 1.1, "efficiency_of_an_ideal_solar_cell_0.5_μm_thick_by_direct_absorption_percent": 17.3}, "structure": {"cell": {"a": 8.362, "b": 9.547, "c": 11.622}, "sites": [["Tl", "8f", 0.25, 0.25, 0.25], ["Ni", "4a", 0, 0, 0], ["I", "8h", 0, 0.2853, 0], ["Cl", "8i", 0, 0, 0.1964]], "relaxed_in": "r²SCAN+U+rVV10 (U = 2.4 eV on Ni)", "starting_structure": "a calculated one from the Alexandria database"}, "ground_state": {"method": "r²SCAN+U+rVV10", "program": "dft", "energy_above_hull_meV_per_atom": 167, "magnetic_order": "antiferromagnetic"}, "notes_on_the_results": {"notes": ["Every transition is moved up by 0.65 eV, which makes the least direct gap 1.67 eV, as in HSE06. That is also its band gap.", "The transition across r²SCAN+U+rVV10's least direct gap is forbidden or nearly so: its Kane energy 2|p|²/m is under 0.01 eV. The first transition at that point whose mean Kane energy is 1 eV or more lies 1.88 eV higher.", "Direct absorption that is under 1 per μm, but can still matter in a thick piece, begins at the least direct gap of 1.67 eV.", "Some polarisation reaches 1 per μm at 1.84 eV, and each has done so by 2.09 eV. But they don't all reach it at once until 2.99 eV. By axis, it is first reached at 2.08 eV along a, 2.07 eV along b and 1.84 eV along c.", "Up to 9 eV, the mean ε₂, smoothed by 0.1 eV, has peaks of 0.45 at 2.3 eV, 1.7 at 3.3 eV and 9.2 at 5.3 eV.", "Light of 589 nm lies above the direct gap, so the index there is the real part of a complex one, which we haven't tested and which can change fast with the wavelength. The mean index rises by 0.0277 from 656 to 486 nm, for an Abbe number of 48.6, which doesn't count, since the crystal absorbs at or near those wavelengths.", "The mean indices, the absorption, its onsets and the efficiency are from n and k averaged over the three principal polarisations, whose permittivities are the eigenvalues of the complex tensor. The electronic permittivity is the mean of those eigenvalues in the static limit, and so needn't be the mean index squared. At 589 nm the three polarisations have indices of 2.32, 2.32 and 2.41, and coefficients 4πk/λ of 0.52, 1.3 and 1.5 per μm. Where the polarisations differ much, a real film or powder can be far from their mean, depending on its grains' size and orientation.", "Sunlight (AM1.5G) offers 23.5 mA/cm² above the band gap of 1.67 eV, of which a film 500 nm thick on a mirror, with no reflection at its front, absorbs 13.8. With only the radiative loss of a perfect absorber with that gap, a film's efficiency would be 17.3%.", "Spin–orbit coupling, which is left out, narrows the band gap by an estimated 0.16 eV, and may move the onsets by as much. The absorption at 589 nm could then be much stronger."]}, "run_times": {"this_property": ["HSE06 single point with band energies (14 atoms, 3×3×3 k-mesh, bands at 6 k-points, spin-polarised): 2.1 min on 16 vCPUs (Intel Xeon).", "PBEsol+U single point (14 atoms, 8 k-points, spin-polarised): 10 s on 4 vCPUs (Intel Xeon).", "HSE06 single point (14 atoms, 3×3×3 k-mesh, spin-polarised): 3.7 min on 16 vCPUs (Intel Xeon).", "HSE06 single point with band energies (14 atoms, 3×3×3 k-mesh, bands at 6 k-points, spin-polarised): 8.0 min on 16 vCPUs (Intel Xeon).", "HSE06 single point with band energies (14 atoms, 3×3×3 k-mesh, bands at 6 k-points, spin-polarised): 5.2 min on 32 vCPUs (Intel Xeon).", "r²SCAN+U+rVV10 single point with independent-particle optics, 2 runs (14 atoms, 96 k-points, spin-polarised): 30 s (1 k-point for the optics, 34 empty bands) and 22 min (90 empty bands, k·p interpolation between the k-points) on 16 vCPUs (Intel Xeon).", "Together these used 12 vCPU-hours."]}}